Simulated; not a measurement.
{"material": "amorphous In₈₈Zn₁₂ oxide", "family": "amorphous oxide semiconductors", "design": {"base": "In", "second": "Zn", "second_percent": 12, "third": null, "third_percent": 0, "fourth": null, "fourth_percent": 0}, "nominal_atomic_percent": {"In": 36.07, "O": 59.02, "Zn": 4.92}, "method": "One cell of this glass, which learned potentials quenched from the melt and DFT then relaxed. One cell's values scatter about the glass's. Springs kept the hot anions from pairing. So fast a quench leaves more disorder than a real glass has, and the composition may really crystallise or unmix. VASP then calculated the cells in r²SCAN+rVV10 at one k-point, without spin. A cell counts as relaxed if no force is over 0.15 eV/Å. A learned potential proposes how the ions follow a strain or a field, and directions in which it slides are pinned. That can leave one cell's modulus a fifth too high. The moduli are Voigt's averages, an upper bound. Neighbours are counted within 1.32 times the cation's usual distance to its three nearest anions, and their means are over the cations. The mean bond length averages each kind of bond's median. The formation energy is from the elements' crystals and molecules, whose runs had their own cutoff and k-meshes, with no correction. The electrons' responses are plain r²SCAN's. ε∞ is from our DFT code, by perturbation theory on a 3×3×3 mesh, with the cells as VASP had relaxed them. The ions' part of κ is VASP's, with Born charges from a finite field at one k-point. The spectrum is VASP's, of independent electrons on a 3×3×3 mesh, with the empty bands raised by HSE06's shift. Tauc's line is fitted where α is 30,000 to 200,000 per cm, and no gap is given where it ends well below the cells' lowest transitions. The index is at 633 nm, from our DFT code's ε∞, with that spectrum's dispersion.", "check_against_measurements": {"summary": "Against measurements on dense films and bulk glasses of oxides and oxynitrides, this method's mean error, and its root-mean-square error in a change, were: density 1% low and 5% (45 cases); Young's modulus 18% low and 21% (29 cases); index 1% high and 3% (34 cases); dielectric constant κ 3% low and 37% (76 cases); Tauc gap 13% low and 23% (31 cases, and 1 with no value). Over amorphous materials of all sorts, they were 1% high and 2% for 50 bond lengths, and 1% high and 13% for 53 coordination numbers. No formation energy or thermal conductivity was compared. Those cases had ε∞ from VASP's finite field at one k-point, so the index and κ with our DFT code's ε∞ haven't been compared with measurements.", "properties": {"density": {"bar": "met", "least_change_taken_as_resolved": "12%"}, "Young's modulus": {"bar": "missed, with an error in a change of 21% (23% among films), against a bar of 11% and 64% for predicting no change", "least_change_taken_as_resolved": "26%"}, "refractive index": {"bar": "missed, with an error in a change of 4.1% among films, against a bar of 3.5% and 19% for predicting no change", "least_change_taken_as_resolved": "7%"}, "dielectric constant κ": {"bar": "missed, with an error in a change of 37% (45% among films), against a bar of 15% and 90% for predicting no change", "least_change_taken_as_resolved": "57%"}, "mean bond length": {"bar": "missed, with an error in a change of 2.7% among films, against a bar of 2% and 22% for predicting no change", "least_change_taken_as_resolved": "4%"}, "mean coordination number": {"bar": "missed, with an error in a change of 13% (15% among films), against a bar of 10% and 69% for predicting no change", "least_change_taken_as_resolved": "17%"}}}, "atoms_in_the_cell": {"In": 36, "O": 59, "Zn": 5}, "density_g_per_cm3": 6.74, "youngs_modulus_gpa": 100.17, "mean_coordination": 5.439, "mean_bond_length_angstrom": 2.143, "formation_energy_ev_per_atom": -1.744, "static_dielectric_constant": 16.411, "refractive_index": 2.233, "bulk_modulus_gpa": 114.77, "shear_modulus_gpa": 36.976, "electronic_dielectric_constant": 4.582, "hse06_gap_between_levels_at_gamma_ev": 2.034, "failures": [], "structure_from_the_learned_potential": {"cubic_cell_side_angstrom": 11.023, "positions_angstrom": {"In": [[3.988, 8.183, 6.239], [9.554, 10.023, 8.387], [9.393, 0.085, 0.372], [4.913, 6.142, 9.707], [8.278, 5.872, 2.42], [4.119, 1.386, 6.245], [10.707, 10.735, 3.449], [5.97, 3.844, 7.409], [6.425, 0.314, 8.769], [1.938, 8.332, 3.278], [0.452, 3.016, 0.772], [9.567, 8.0, 5.103], [5.575, 3.313, 3.801], [1.035, 1.408, 8.955], [4.76, 9.205, 0.602], [8.912, 2.446, 3.432], [7.743, 6.992, 7.853], [1.908, 1.791, 3.336], [4.04, 10.482, 3.384], [7.648, 9.625, 2.769], [7.404, 7.929, 10.741], [6.857, 9.961, 5.762], [10.188, 5.482, 10.29], [9.392, 4.428, 6.898], [0.586, 6.838, 7.455], [5.136, 6.704, 2.705], [3.575, 9.335, 8.809], [1.087, 9.943, 6.197], [0.115, 5.267, 3.789], [0.586, 2.369, 6.095], [6.322, 1.167, 1.05], [3.569, 1.583, 10.854], [1.337, 9.977, 0.274], [1.973, 6.576, 0.217], [3.118, 5.081, 4.978], [2.318, 4.232, 8.375]], "O": [[9.567, 4.279, 2.796], [9.631, 6.044, 8.34], [2.087, 2.913, 9.985], [0.157, 3.397, 7.889], [7.543, 7.927, 5.936], [1.831, 6.382, 3.896], [5.837, 1.732, 7.284], [4.708, 6.756, 4.957], [4.08, 4.887, 3.075], [1.441, 3.595, 4.494], [2.531, 0.039, 9.778], [2.154, 8.617, 7.41], [7.969, 8.768, 8.929], [1.123, 6.006, 9.368], [4.661, 7.558, 8.146], [3.825, 1.398, 4.177], [5.318, 9.889, 9.714], [10.373, 5.946, 5.739], [8.975, 6.752, 0.551], [3.945, 8.474, 2.465], [8.799, 10.021, 4.509], [7.092, 7.596, 2.919], [2.196, 5.597, 6.803], [2.924, 9.429, 4.878], [7.298, 5.292, 6.592], [7.16, 2.137, 4.527], [0.312, 8.989, 4.457], [5.571, 7.247, 0.551], [6.022, 10.266, 3.918], [9.858, 6.986, 3.265], [2.421, 2.037, 7.242], [0.947, 0.654, 4.94], [8.02, 3.107, 7.86], [9.677, 9.734, 1.923], [6.713, 5.114, 3.531], [4.434, 0.146, 1.358], [4.433, 4.414, 8.617], [3.606, 5.384, 0.129], [0.038, 0.277, 7.547], [7.005, 9.795, 0.794], [8.37, 0.681, 9.697], [5.452, 2.896, 1.775], [10.514, 9.586, 10.275], [9.678, 3.536, 10.73], [10.44, 8.582, 7.002], [6.972, 6.132, 9.552], [5.559, 1.681, 10.211], [1.734, 10.573, 2.37], [4.619, 3.643, 5.675], [8.197, 1.104, 1.862], [9.609, 2.731, 5.52], [2.468, 2.561, 1.495], [1.043, 8.056, 1.364], [0.548, 5.149, 0.973], [2.912, 8.505, 10.648], [0.2, 1.072, 10.938], [4.859, 10.205, 6.767], [7.924, 11.007, 7.175], [10.822, 1.738, 2.667]], "Zn": [[6.627, 6.323, 5.092], [10.2, 7.908, 1.551], [7.93, 1.774, 6.312], [3.855, 3.993, 1.39], [8.773, 2.547, 9.474]]}}, "structure_relaxed_by_dft": {"cubic_cell_side_angstrom": 11.002, "positions_angstrom": {"In": [[3.993, 8.159, 6.216], [9.537, 10.003, 8.369], [9.379, 0.087, 0.379], [4.915, 6.127, 9.692], [8.258, 5.844, 2.391], [4.107, 1.383, 6.239], [10.676, 10.713, 3.456], [5.962, 3.834, 7.396], [6.414, 0.306, 8.749], [1.933, 8.317, 3.276], [0.427, 3.02, 0.8], [9.546, 7.973, 5.093], [5.548, 3.278, 3.787], [1.028, 1.419, 8.945], [4.748, 9.182, 0.601], [8.882, 2.442, 3.436], [7.701, 6.982, 7.828], [1.9, 1.781, 3.331], [4.023, 10.468, 3.369], [7.628, 9.593, 2.769], [7.397, 7.926, 10.712], [6.846, 9.953, 5.755], [10.166, 5.481, 10.259], [9.369, 4.427, 6.89], [0.585, 6.828, 7.436], [5.118, 6.677, 2.689], [3.579, 9.323, 8.777], [1.089, 9.923, 6.191], [0.118, 5.254, 3.761], [0.578, 2.367, 6.087], [6.315, 1.162, 1.026], [3.554, 1.584, 10.842], [1.339, 9.961, 0.269], [1.967, 6.573, 0.214], [3.119, 5.07, 4.974], [2.312, 4.231, 8.364]], "O": [[9.556, 4.254, 2.765], [9.606, 6.051, 8.317], [2.08, 2.922, 9.977], [0.145, 3.396, 7.885], [7.521, 7.919, 5.917], [1.832, 6.372, 3.896], [5.834, 1.723, 7.267], [4.707, 6.732, 4.936], [4.068, 4.868, 3.071], [1.441, 3.589, 4.485], [2.526, 0.041, 9.751], [2.155, 8.585, 7.393], [7.943, 8.76, 8.9], [1.123, 6.001, 9.348], [4.688, 7.536, 8.118], [3.83, 1.409, 4.166], [5.321, 9.854, 9.697], [10.357, 5.933, 5.72], [8.959, 6.744, 0.542], [3.934, 8.446, 2.458], [8.781, 10.015, 4.507], [7.072, 7.566, 2.935], [2.192, 5.591, 6.789], [2.926, 9.419, 4.876], [7.288, 5.278, 6.567], [7.133, 2.105, 4.521], [0.31, 8.967, 4.451], [5.576, 7.228, 0.554], [5.998, 10.229, 3.912], [9.827, 6.961, 3.256], [2.412, 2.039, 7.234], [0.955, 0.655, 4.94], [8.002, 3.106, 7.852], [9.65, 9.713, 1.925], [6.713, 5.063, 3.505], [4.422, 0.145, 1.349], [4.421, 4.413, 8.595], [3.607, 5.39, 0.139], [0.042, 0.279, 7.538], [6.995, 9.789, 0.792], [8.347, 0.678, 9.689], [5.422, 2.873, 1.756], [10.496, 9.558, 10.249], [9.655, 3.544, 10.72], [10.42, 8.573, 6.988], [6.974, 6.104, 9.536], [5.534, 1.676, 10.169], [1.739, 10.561, 2.369], [4.61, 3.632, 5.672], [8.181, 1.115, 1.857], [9.585, 2.736, 5.504], [2.449, 2.552, 1.496], [1.046, 8.054, 1.361], [0.55, 5.152, 0.987], [2.916, 8.482, 10.611], [0.2, 1.075, 10.924], [4.849, 10.187, 6.769], [7.924, 10.984, 7.164], [10.785, 1.729, 2.67]], "Zn": [[6.633, 6.303, 5.052], [10.183, 7.894, 1.549], [7.914, 1.773, 6.308], [3.824, 3.987, 1.385], [8.75, 2.545, 9.468]]}}, "run_times": ["melt and quench on the learned potential PET-MAD-S 1.6, 4 runs (100 atoms): 2,881 to 4,192 s each on 16 vCPUs (AMD EPYC, Intel Xeon).", "r²SCAN response to a field in our DFT code, 4 runs (100 atoms): 33 to 39 s each on one H100."]}